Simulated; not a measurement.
{"material": "A free film of monoclinic (P2₁/c) ZrO2 with (-111) faces, 8 layers of cations thick, with its lattice free, bare", "series": ["A free film of monoclinic (P2₁/c) ZrO2 with (-111) faces, 8 layers of cations thick, bare. What changes is the strain.", "A free film of monoclinic (P2₁/c) ZrO2 with (-111) faces, with its lattice free, bare. What changes is the thickness.", "A free film of a compound in the phase monoclinic (P2₁/c) with (-111) faces, 8 layers of cations thick, with its lattice free, bare. What changes is the compound.", "A free film of ZrO2 with faces that come from the fluorite cube's {111}, 8 layers of cations thick, with its lattice free, bare. What changes is the phase and its face."], "method": "Plane-wave PAW DFT in VASP 6.6.1, with static nuclei and a 600 eV cutoff, on a neutral periodic film of Zr32O64 with 14 Å of vacuum and a dipole correction. It was cut from the crystal's r²SCAN+rVV10 structure (indexed on a cell of 5.130, 5.234 and 5.291 Å at 90.0°, 99.1° and 90.0°), with a face of 6.760 × 7.328 Å at 63.6°. Energies are on a 1×2 k-mesh that is shifted off Γ. Levels are on a 2×2 one with Γ, which can miss a band's edge, and so are HSE06's energies, as differences from r²SCAN+rVV10's. One-shot HSE06 is HSE06's energy and levels on r²SCAN+rVV10's orbitals, without self-consistency. There is no vibrational energy, substrate or electrode. It began as the film that was found at that lattice with the help of the learned potential PET-MAD, whose search is in its own record, and r²SCAN+rVV10 then relaxed its atoms and its face's cell, with steps from PET-MAD. Areas are those before that, and its bonds are compared with the crystal's with that strain undone. Every atom was free, with no symmetry. The other functionals' values are single points on that structure and on its crystal's. By our own marks, a film keeps its phase if at most a twentieth of its middle layers' bonds break, as few are new, and as vectors they lie within 0.42 Å of the crystal's on average. A bond that moves by over 1.2 Å counts as broken.", "known_errors": ["r²SCAN+rVV10's bare surface energies, as means over Wulff shapes, against 17 measured on oxides, nearly all by calorimetry on powders: 28% off on average (our mark is 25%), and 7 are too large in size; the changes between them are 79% off (mark 50%), and 37 of 49 go the right way. This missed our marks. The measurements disagree too: monoclinic ZrO2 has 3.45 J/m² by its heat of solution (Radha et al., 2009), and 1.93 by that of adsorbing water (Drazin and Castro, 2015).", "r²SCAN+rVV10's shifts of the outer atoms, against 18 from diffraction on TiO2, Al2O3, MgO and ZnO: 64% off on average (our mark is 40%), and 12 are too large in size; 16 of 18 have the right sign. This missed our marks.", "The crystals' ionisation energies in HSE06, one-shot or self-consistent, against 9 from photoemission on oxides and GaN: 7% off on average (our mark is 10%), and 3 are too large in size; the changes between them are 71% off (mark 50%), and 24 of 27 go the right way. This missed our marks.", "A search with twice the effort, from another seed, found a lower form, by over 0.02 J/m², in 0 of 40 bare films that keep their phase. The largest gain was 0.00 J/m², or 0% of their mean surface energy.", "The records give the forms so found, but a film with no such start may have missed as much.", "In PBEsol, Quantum ESPRESSO's energies for each area differ from VASP's by 1.1% on average, in 82 of our bare films.", "On average over the 319 of our bare ZrO2 films that had both, one-shot HSE06 differs from self-consistent HSE06 by 0.2% in the energy for each area, +0.05 eV (+0.6%) in the ionisation energy and +0.12 eV (+2.4%) in the gap."], "thickness_at_the_crystal's_density_nm": 2.53, "r²SCAN+rVV10_phase": "Of the 134 bonds that its middle has as cut, it has broken 0, and it has made 0 new. As vectors they lie 0.02 Å from the crystal's. The coordination there is 6.8. So it keeps its phase.", "energies": {"about": "The film's energy over that of its crystal, for the area of its two faces, so it's their mean.", "surface_energy_J_per_m2": {"r²SCAN+rVV10": 1.343, "r²SCAN": 1.133, "PBEsol": 1.043, "LDA": 1.213, "one-shot HSE06": 1.021, "spread_as_percent_of_the_main_value": 24}, "the_compound's_usual_phase": "monoclinic (P2₁/c)", "the_film's_energy_over_that_phase's_crystal_meV_per_cation": {"r²SCAN+rVV10": 232.5, "r²SCAN": 196.2, "PBEsol": 180.6, "LDA": 210.1, "one-shot HSE06": 176.8}}, "r²SCAN+rVV10_stress": {"principal_strains_percent": [-0.21, -0.96], "energy_gained_by_freeing_the_lattice_meV_per_cation": 3.2}, "levels_eV": {"the_top's_vacuum_over_the_bottom's": {"r²SCAN+rVV10": 0.0, "r²SCAN": 0.0, "PBEsol": 0.0, "LDA": 0.0}, "about_the_edges": "Against the vacuum beside each face. The film's own edges are its last filled and first empty levels, wherever in the film they lie. The crystal's edges are those of the bulk, placed by the mean potential at the middle layers' cations, so they leave out surface states and confinement.", "the_film's_own_edges": {"r²SCAN+rVV10": {"top": {"ionisation_energy": 6.89, "electron_affinity": 3.05}, "bottom": {"ionisation_energy": 6.89, "electron_affinity": 3.04}, "gap": 3.85}, "one-shot HSE06": {"top": {"ionisation_energy": 7.65, "electron_affinity": 2.61}, "bottom": {"ionisation_energy": 7.64, "electron_affinity": 2.61}, "gap": 5.03}}, "the_crystal's_edges": {"r²SCAN+rVV10": {"top": {"ionisation_energy": 7.17, "electron_affinity": 3.02}, "bottom": {"ionisation_energy": 7.17, "electron_affinity": 3.02}, "gap": 4.15}, "one-shot HSE06": {"top": {"ionisation_energy": 7.9, "electron_affinity": 2.59}, "bottom": {"ionisation_energy": 7.89, "electron_affinity": 2.58}, "gap": 5.31}}}, "r²SCAN+rVV10_structure": {"about": "Coordinations are Hoppe's effective ones, with their weighted bond lengths. An anion's charge is Bader's, with its hydrogens'. A face's anions are those down to 1.2 Å under its outer layer of cations.", "space_group_within_0.05_A": "P-1", "its_cut_leaves_two_like_faces": true, "the_crystal": {"coordination": 6.7, "bond_A": 2.143, "bader_charge_e": 2.68, "anions": ["4 O on 3 cations at 2.10 Å, -1.31 e", "4 O on 4 cations at 2.21 Å, -1.36 e"]}, "layers_of_cations_from_the_top": {"coordination": [5.8, 6.8, 6.8, 6.8, 6.8, 6.8, 6.8, 5.8], "bond_A": [2.119, 2.14, 2.139, 2.14, 2.14, 2.139, 2.14, 2.119], "bader_charge_e": [2.64, 2.68, 2.67, 2.67, 2.67, 2.67, 2.68, 2.64]}, "spacings_between_them_A": [3.187, 3.177, 3.175, 3.174, 3.175, 3.177, 3.186], "their_changes_from_the_crystal's_percent": [0.8, 0.5, 0.5, 0.4, 0.5, 0.5, 0.8], "each_face's_anions_and_any_foreign_ones_inside": {"top": ["1 O on 2 cations at 1.98 Å, -1.21 e", "4 O on 3 cations at 2.15 Å, -1.33 e", "2 O on 4 cations at 2.20 Å, -1.36 e"], "bottom": ["1 O on 2 cations at 1.98 Å, -1.21 e", "4 O on 3 cations at 2.15 Å, -1.33 e", "2 O on 4 cations at 2.20 Å, -1.36 e"]}, "cell_A": [[6.696, 0.008, 0.0], [3.232, 6.554, 0.0], [0.0, 0.0, 38.7]], "fractional_positions": {"O": "0.8537 0.1307 0.8193; 0.2299 0.2642 0.8082; 0.7627 0.7770 0.8056; 0.4641 0.4461 0.7972; 0.1930 0.8065 0.7878; 0.8735 0.4507 0.7688; 0.4267 0.9757 0.7635; 0.7727 0.1122 0.7544; 0.1743 0.5115 0.7383; 0.5292 0.6274 0.7283; 0.0823 0.1537 0.7223; 0.7711 0.8011 0.7117; 0.4889 0.1774 0.6981; 0.1774 0.8222 0.6881; 0.7324 0.3503 0.6823; 0.0898 0.4752 0.6728; 0.4821 0.8660 0.6555; 0.8346 0.9963 0.6458; 0.3926 0.5207 0.6400; 0.0776 0.1693 0.6300; 0.7977 0.5416 0.6161; 0.4830 0.1896 0.6059; 0.0407 0.7145 0.6005; 0.3918 0.8452 0.5905; 0.7901 0.2301 0.5734; 0.1412 0.3606 0.5637; 0.6990 0.8858 0.5581; 0.3846 0.5338 0.5482; 0.1039 0.9063 0.5338; 0.7894 0.5543 0.5240; 0.3473 0.0794 0.5183; 0.6983 0.2103 0.5084; 0.0967 0.5944 0.4916; 0.4477 0.7254 0.4817; 0.0057 0.2505 0.4760; 0.6911 0.8984 0.4661; 0.4105 0.2710 0.4517; 0.0960 0.9190 0.4419; 0.6538 0.4442 0.4363; 0.0049 0.5747 0.4266; 0.4031 0.9595 0.4094; 0.7543 0.0902 0.3995; 0.3120 0.6152 0.3941; 0.9973 0.2633 0.3839; 0.7175 0.6355 0.3700; 0.4025 0.2840 0.3599; 0.9604 0.8085 0.3542; 0.3127 0.9389 0.3444; 0.7053 0.3293 0.3272; 0.0626 0.4543 0.3177; 0.6177 0.9823 0.3119; 0.3062 0.6271 0.3019; 0.0240 0.0034 0.2883; 0.7128 0.6509 0.2776; 0.2660 0.1770 0.2717; 0.6209 0.2930 0.2617; 0.0227 0.6919 0.2456; 0.3683 0.8288 0.2365; 0.9217 0.3538 0.2312; 0.6022 0.9979 0.2123; 0.3313 0.3582 0.2027; 0.0324 0.0276 0.1944; 0.5656 0.5400 0.1918; 0.9414 0.6738 0.1807", "Zr": "0.5949 0.1198 0.7965; 0.1089 0.5629 0.7893; 0.5496 0.6712 0.7821; 0.0597 0.1220 0.7820; 0.8916 0.4867 0.7139; 0.4101 0.9420 0.7080; 0.8485 0.0395 0.7029; 0.3743 0.4878 0.6957; 0.1958 0.8572 0.6321; 0.7209 0.3035 0.6250; 0.1554 0.4066 0.6208; 0.6792 0.8540 0.6143; 0.5019 0.2213 0.5499; 0.0267 0.6689 0.5432; 0.4616 0.7714 0.5389; 0.9870 0.2185 0.5320; 0.8082 0.5860 0.4680; 0.3335 0.0333 0.4610; 0.7682 0.1359 0.4568; 0.2930 0.5835 0.4501; 0.1157 0.9509 0.3856; 0.6397 0.3981 0.3792; 0.0742 0.5014 0.3750; 0.5991 0.9477 0.3679; 0.4210 0.3167 0.3042; 0.9465 0.7650 0.2970; 0.3851 0.8624 0.2920; 0.9035 0.3176 0.2860; 0.7353 0.6825 0.2180; 0.2455 0.1333 0.2179; 0.6868 0.2412 0.2106; 0.2005 0.6842 0.2035"}}, "run_times": ["a crystal's r²SCAN+rVV10 relaxation in VASP, with steps from PET-MAD (12 atoms): 274 s on 16 vCPUs (AMD EPYC).", "a search of the faces with the learned potential PET-MAD, 2 runs (96 atoms): 116 to 353 s each on 16 vCPUs (Intel Xeon).", "a film's r²SCAN+rVV10 relaxation in VASP, with steps from PET-MAD, 2 runs (96 atoms): 1,153 to 1,159 s each on 32 vCPUs (AMD EPYC).", "relaxations with the learned potential PET-MAD (96 atoms): 43 s on 8 vCPUs (Intel Xeon).", "a film's single points in VASP, in r²SCAN+rVV10, r²SCAN, PBEsol and the LDA, with Bader's charges by critic2 (96 atoms): 1,683 s on 32 vCPUs (Intel Xeon).", "a film's one-shot HSE06 single point in VASP, after one in r²SCAN+rVV10 (96 atoms): 2,689 s on 32 vCPUs (Intel Xeon).", "a crystal's single points in VASP, in r²SCAN+rVV10, r²SCAN, PBEsol and the LDA, with Bader's charges by critic2 (12 atoms): 253 s on 8 vCPUs (AMD EPYC).", "a crystal's one-shot HSE06 single point in VASP, after one in r²SCAN+rVV10, 2 runs (12 atoms): 197 to 276 s each on 8 vCPUs (AMD EPYC).", "a crystal's single points in VASP, in r²SCAN+rVV10, r²SCAN, PBEsol and the LDA, with Bader's charges by critic2 (12 atoms): 179 s on 16 vCPUs (AMD EPYC)."]}